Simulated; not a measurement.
{"formula": "Tl2BrCl", "space_group": "P4/mmm", "property": "electric field gradients and quadrupole couplings", "method": {"name": "r²SCAN+rVV10", "program": "our DFT code", "known_error": "In our tests on 74 crystals, 83 quadrupole couplings of various elements lay typically 10% from the measured ones, and within 25% four times in five, though small ones can be far off."}, "notes": ["The gradients are for atoms at rest. Vzz is the tensor's principal value of largest size. A coupling is the size of eQVzz/h, for the isotope's tabulated quadrupole moment Q (Stone, IAEA, INDC(NDS)-0833, 2021). A site's number counts its element's sites in the structure's order.", "Spin–orbit coupling is left out, which can move the gradients at and beside Tl. In our tests it moved some heavy elements' by next to nothing, and Bi's in Bi₂Se₃ by over half.", "We haven't compared a gradient at Tl1 and Tl2 with measurement, so the known error doesn't cover it.", "The remaining notes are on the crystal's structure and ground state.", "Without spin–orbit coupling, the gap in r²SCAN+rVV10 of a halide of Tl or Pb is typically about 10% too narrow.", "With spin–orbit coupling a gap in r²SCAN+rVV10 is usually too narrow, so it needn't be nearer the real one than the gap without."], "caution": "The crystal's structure or ground state is in some doubt; see the notes after the results.", "structure": {"cell": {"a": 4.59, "c": 6.493}, "sites": [["Tl", "1a", 0, 0, 0], ["Tl", "1d", 0.5, 0.5, 0.5], ["Br", "1b", 0, 0, 0.5], ["Cl", "1c", 0.5, 0.5, 0]], "relaxed_in": "r²SCAN+rVV10", "starting_structure": "a calculated one from the Open Quantum Materials Database"}, "values": {"sites": {"Tl1": {"Vzz_1e21_V_per_m2": -4.8, "asymmetry": 0.0}, "Tl2": {"Vzz_1e21_V_per_m2": 4.88, "asymmetry": 0.0}, "Br": {"Vzz_1e21_V_per_m2": -0.039, "asymmetry": 0.0, "isotope": "79Br", "quadrupole_coupling_size_MHz": 0.293, "highest_NQR_line_MHz": 0.147}, "Cl": {"Vzz_1e21_V_per_m2": 0.013, "asymmetry": 0.0, "Vzz_axis": "along c (towards a neighbouring Tl)", "isotope": "35Cl", "quadrupole_coupling_size_MHz": 0.026, "highest_NQR_line_MHz": 0.013}}}, "ground_state": {"method": "r²SCAN+rVV10", "program": "our DFT code", "energy_above_hull_meV_per_atom": 45, "magnetic_order": "none"}, "repeats": [{"of": "a calculation of field gradients", "report": ["Electric field gradients at Cl, by VASP in r²SCAN+rVV10, for the crystal at rest. Vzz is the tensor's principal value of largest size, in 10²¹ V/m², and η its asymmetry. C_Q is the size of eQVzz/h, for ³⁵Cl, which has spin 3/2 and Q = −81.7 mb. Every atom is held where it was in our DFT code's calculation of the field gradients.", "Cl: Vzz = +0.006 along c (towards a neighbouring Tl) and η = 0, so ³⁵Cl has C_Q = 0.013 MHz and its NQR line at 0.006 MHz.", "Vzz at other sites: Tl1 −4.76, Tl2 +4.86, Br −0.07.", "Spin–orbit coupling is left out, which can move the gradients at and beside Tl.", "In our tests in r²SCAN, gradients of under 10²¹ V/m² differed between the two codes by 0.09 × 10²¹ or more at one site in ten.", "The number of sites follows from the structure, which the repeat holds, so it isn't checked."]}], "notes_on_the_results": {"notes": ["By Löwdin's projections, Cl's p orbital along the axis of Vzz holds 1.82 electrons, and the two across it 1.82 each on average. These counts move charge from anions to cations, so they compare only between sites with like neighbours, and to about 0.03 electron. In our tests an imbalance of under 0.2 electron followed the gradient poorly.", "The remaining notes are on the crystal's structure and ground state.", "Another structure of this formula, one from Alexandria in space group R-3m, lies 8 meV per atom below the crystal."]}, "run_times": {"this_property": ["Our DFT code, r²SCAN+rVV10 single point with electric field gradients (4 atoms, 256 k-points): 3 s on 4 vCPUs (AMD EPYC).", "Our DFT code, r²SCAN+rVV10 single point (4 atoms, 256 k-points): 4 s on 4 vCPUs (AMD EPYC).", "Together these used 28 vCPU-seconds."]}}